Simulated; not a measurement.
{"formula": "NaLi6IrO6", "space_group": "C2/m", "property": "a calculation that gave no result", "of": {"calculation": "magnetocrystalline anisotropy", "settings": {"functional": "r2SCAN", "self-consistent": false}}, "method": {"name": "magnetocrystalline anisotropy, for the crystal as relaxed in r²SCAN", "program": "dft"}, "notes": ["The remaining notes are on the crystal's structure and ground state.", "The magnetic orders were compared without spin–orbit coupling, which is strong on Ir, and can change which is lowest.", "r²SCAN can choose the wrong magnetic order, or give one to a crystal that really has none."], "caution": "The crystal's structure or ground state is in some doubt; see the notes after the results.", "structure": {"cell": {"a": 5.828, "b": 8.748, "c": 5.15, "beta": 100.94}, "sites": [["Na", "2a", 0, 0, 0], ["Li", "4h", 0, 0.1672, 0.5], ["Li", "8j", 0.1639, 0.3299, 0.1436], ["Ir", "2d", 0, 0.5, 0.5], ["O", "4i", 0.2215, 0, 0.6544], ["O", "8j", 0.136, 0.3347, 0.7601]], "relaxed_in": "r²SCAN", "starting_structure": "a calculated one, made by putting other elements into a structure from the Materials Project or the Crystallography Open Database and relaxing it with the learned potential PET-OMat"}, "ground_state": {"method": "r²SCAN", "program": "dft", "energy_above_hull_meV_per_atom": 34, "magnetic_order": "antiferromagnetic"}, "notes_on_the_results": {"notes": ["The anisotropy is not settled, since second variation couldn't be solved, and self-consistent runs alone aren't made for an order of so low a symmetry. The finest k-mesh has 72 points, with a smearing of 0.05 eV.", "The remaining notes are on the crystal's structure and ground state.", "The crystal's relaxation began in space group R-3m with 14 atoms in the primitive cell, and didn't keep that symmetry.", "Without a U, the gap in r²SCAN of a compound with moments on an open d shell can be several times too narrow.", "By the formula's charges, its Ir has four 5d electrons, and in an octahedron spin–orbit coupling usually leaves such an ion with no moment (J = 0). So the real crystal may well have no moments on Ir, and no order of them. In our tests K₂OsBr₆ and Ba₂YIrO₆ kept their moments even with the coupling, though both are really non-magnetic (Warzanowski et al., doi:10.1103/PhysRevB.108.125120, 2023; and Hammerath et al., arXiv:1707.06027, 2017)."]}, "run_times": {"this_calculation": ["r²SCAN single point with force-theorem magnetic anisotropy, stopped by an error (28 atoms, 72 k-points, spin-polarised): 1.7 min on 16 vCPUs (Intel Xeon).", "r²SCAN single point (28 atoms, 72 k-points, spin-polarised): 72 s on 16 vCPUs (Intel Xeon).", "pymatgen, Ewald sums of magnetic dipoles: 1 s on 4 vCPUs (AMD EPYC).", "Together these used 46 vCPU-minutes."]}}